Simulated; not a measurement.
{"film": "amorphous Al₂O₃", "guest": "Li", "charge": "+1", "method": "Plane-wave PAW DFT in our DFT code, at Γ, in fixed periodic cells with one added atom of the guest. Many starts were proposed by a learned potential, and r²SCAN found every structure here, with a cutoff of 330 eV, coarse grids and a held total spin. Energies are single points at those structures, with a free spin and the program's search for lower electronic states, in r²SCAN, r²SCAN+rVV10 and PBEsol at 570 eV, and in HSE06 and DD-PBE0 at 510 eV. (The cutoffs are smooth, and the program's warnings quote their upper ends, 10% higher.) Another method may prefer another site, spin or path than r²SCAN's. DD-PBE0 is PBE0 with 1/ε∞ of exact exchange, here 0.36. A full shell with a wide gap was tested for a magnetic state only in r²SCAN. There is no spin–orbit coupling, and no thermal or zero-point term. A cell's highest filled and lowest empty Kohn–Sham levels are given where they lie at the guest, shifted for its images, which can put them outside the gap.", "cells": "The film is modelled by 6 periodic cells, with no surface, which were chosen from 8 for a low energy and a wide gap. First the learned potential PET-MAD-S 1.6 quenched them from the melt at a median rate of about 60 K/ps, with springs to keep hot anions from pairing. r²SCAN, in an earlier build of our DFT code, then aged each by keeping whichever of over 100 local disturbances lowered it, and r²SCAN+rVV10 relaxed it to zero stress. This record uses 4 of them.", "check_against_measurements": "This film and charge haven't been checked. In the method's main check, which it missed, singly charged ions' barriers in SiO₂ and As₂Se₃ were about a quarter too low. Six looser comparisons were from 56% too low to 31% too high, and four disputed or doubtful measurements were missed by factors of 2 to 9.", "known_errors": "Cells' barriers scatter by a median 21% of their mean. A missed chain leaves a barrier too high, and a missed site too low. Searched twice as hard from another seed, 11 barriers under 2.8 eV moved by a mean of 7% (37% at worst). Higher ones are usually too high: 11 moved by a mean of 12% (39% at worst), mostly downwards. The RPA, at r²SCAN's structures, differed from 113 full shells' barriers by a mean of 4%, and VASP's r²SCAN from 14 barriers by 1%. In cells four times as large, 9 barriers at charge +1 moved by a mean of 1.4%, and 3 other saddles weren't found again. Real films have rarer and deeper traps, and other defects, than a few small cells do.", "film_alone": {"atoms_in_a_cell": {"Al": 44, "O": 66}, "density_g_per_cm3": 3.18, "r²SCAN_permittivity_at_Γ_as_a_median_of_three_cells": {"static": 7.99, "optical": 2.79}, "gap_at_Γ_eV": {"r²SCAN": 4.46, "r²SCAN+rVV10": 4.38, "PBEsol": 3.7, "HSE06": 5.53, "DD-PBE0": 7.41}}, "definitions": "A cell's barrier is the highest top on the lowest chain of hops found that takes the guest from its lowest site to a site at least 10 Å away, and counts from the lowest site. The search, in r²SCAN, pulled the guest from the low sites in many directions, ran elastic bands between some of them, converged the saddles that mattered, and relaxed to both sides of each. The other methods were run only at the first site and r²SCAN's one or two highest tops, so they can miss their own highest. It's that atom's own barrier, with no field and no other defect. The charge is the whole cell's, and the barrier has no correction for its images. The film's strain energy is that of its atoms as they stand, with the guest taken away, over the untouched film. Its lasting change compares the last site with the first, each emptied and relaxed. Two of the film's atoms count as bonded up to 0.33 Å over their covalent radii's sum, unless both are Si, Ge, B or P and they share two or more N, O or C neighbours. A bond is listed as broken or made only if their distance also changes by over 0.5 Å, and a metal's contacts with metals, Si or Ge aren't listed.", "this_charge's_mean_energy_over_the_stablest_at_mid-gap_eV": {"r²SCAN": 0.0, "HSE06": 0.0}, "mean_barrier_eV": {"r²SCAN": 1.97, "r²SCAN+rVV10": 1.98, "PBEsol": 1.84, "HSE06": 1.92, "DD-PBE0": 1.93}, "methods_spread_percent_of_r²SCAN's": 7, "methods_agree_on_the_cells'_order": false, "rates": {"about": "log₁₀ of the rate a second of such a move, from each method's mean barrier, with an assumed prefactor of 10¹³ a second, no field, and the film and the charge unchanged. An error of 0.2 eV is 1.5 powers of ten at 400 °C.", "100 °C": {"r²SCAN": -13.6, "r²SCAN+rVV10": -13.7, "PBEsol": -11.9, "HSE06": -12.9, "DD-PBE0": -13.1, "r²SCAN's_slowest_and_fastest_cells": [-13.9, -13.3]}, "400 °C": {"r²SCAN": -1.7, "r²SCAN+rVV10": -1.8, "PBEsol": -0.8, "HSE06": -1.4, "DD-PBE0": -1.4, "r²SCAN's_slowest_and_fastest_cells": [-1.9, -1.6]}}, "by_cell": {"cell 1": {"search": "336 pulls and 13 bands met 64 sites and 26 converged saddles, in 9,732 force calls, of which the last 3,781 gained little or nothing.", "barrier_eV": {"r²SCAN": 1.99, "r²SCAN+rVV10": 1.99, "PBEsol": 1.74, "HSE06": 1.95, "DD-PBE0": 1.99, "RPA on r²SCAN's orbitals, at Γ only, with a screening cutoff of 400 eV": 2.02}, "r²SCAN": {"lowest_site": {"film's_bonds_changed": {"broken": {"Al–O": 4}, "made": {"Al–O": 2}}, "neighbours_Å": "O 1.83, O 1.95, O 1.97", "guest's_Bader_charge_e": 0.9, "cell's_moment_μB": 0, "film's_strain_energy_eV": 1.34, "atoms_within_3.6_Å_of_the_guest_xyz": "O 1.04 -1.11 1.03; O 0.49 1.57 -1.04; O -1.80 0.56 -0.55; O 1.93 -0.55 -1.58; Al -1.14 1.66 -1.72; Al 2.55 -1.11 0.09; Al -2.62 0.78 0.93; O -1.83 -0.09 2.27; O 3.03 0.68 0.22; Al 2.30 1.24 -1.73; Al 0.43 -2.49 1.85; Al 0.95 3.00 -0.10; O -2.38 -2.42 0.04; O 1.57 2.66 1.48; Al 1.49 -1.86 -2.59; O 0.51 -3.03 -1.78; Al -2.70 -1.62 1.68"}, "highest_top": {"distance_from_the_lowest_site_Å": 8.5, "film's_bonds_changed_since_then": {"broken": {"Al–O": 2}, "made": {"Al–O": 4}}, "neighbours_Å": "O 1.72, O 1.84, O 1.94, O 2.16, O 2.32, Al 2.37", "guest's_Bader_charge_e": 0.87, "cell's_moment_μB": 0, "film's_strain_energy_eV": 1.12, "atoms_within_3.6_Å_of_the_guest_xyz": "O 0.50 0.12 1.64; O -0.15 0.64 -1.71; O 0.79 -1.68 -0.54; O -0.38 2.12 0.07; O -2.12 0.45 0.82; Al 0.18 -1.00 -2.13; Al -1.85 1.15 -0.93; Al 1.03 -1.74 1.33; Al -0.98 0.97 2.05; Al 1.03 2.10 -1.14; O 2.25 1.66 0.04; Al 2.19 0.84 1.62; O -0.51 -2.05 2.32; O -1.11 -2.18 -2.11; O -2.78 -0.15 -1.73; O 2.57 -0.95 1.86; Al 0.01 -3.33 -1.18"}, "hops": [{"top_eV": 1.02, "neighbours_at_the_top_Å": "O 1.90, O 2.06, O 2.47, O 2.48, O 2.50, Al 2.67", "next_site_eV": 0.57, "neighbours_there_Å": "O 2.10, O 2.14, O 2.19, O 2.20, O 2.33", "guest_moves_Å": 6.9, "film's_largest_move_Å": 0.8, "lesser_sites_passed": 2}, {"top_eV": 0.8, "neighbours_at_the_top_Å": "O 1.88, O 2.11, O 2.36, O 2.41, O 2.44, Al 2.64", "next_site_eV": 0.15, "neighbours_there_Å": "O 1.83, O 1.91, O 1.98, O 2.01", "guest_moves_Å": 2.5, "film's_largest_move_Å": 1.1, "lesser_sites_passed": 3}, {"top_eV": 1.52, "neighbours_at_the_top_Å": "O 1.84, O 2.25, O 2.29, Al 2.51, O 2.53, Al 2.54", "next_site_eV": 0.94, "neighbours_there_Å": "O 1.96, O 2.02, O 2.06, O 2.50, Al 2.90", "guest_moves_Å": 3.9, "film's_largest_move_Å": 0.3, "lesser_sites_passed": 2}, {"top_eV": 1.99, "neighbours_at_the_top_Å": "O 1.72, O 1.84, O 1.94, O 2.16, O 2.32, Al 2.37", "next_site_eV": 0.18, "neighbours_there_Å": "O 1.98, O 2.13, O 2.18", "guest_moves_Å": 5.7, "film's_largest_move_Å": 0.2}], "film's_bonds_changed_at_the_end": {"broken": {"Al–O": 2}, "made": {"Al–O": 4}}, "lasting_change_in_the_film_eV": -0.25}}, "cell 2": {"search": "231 pulls and 19 bands met 50 sites and 23 converged saddles, in 6,345 force calls, of which the last 4,005 gained little or nothing.", "barrier_eV": {"r²SCAN": 1.96, "r²SCAN+rVV10": 1.95, "PBEsol": 1.77, "HSE06": 1.95, "DD-PBE0": 2.04}, "r²SCAN": {"lowest_site": {"film's_bonds_changed": {"broken": {"Al–O": 1}, "made": {"Al–O": 1}}, "neighbours_Å": "O 1.81, O 1.83, O 1.94, O 2.17", "guest's_Bader_charge_e": 0.89, "cell's_moment_μB": 0, "film's_strain_energy_eV": 0.72, "atoms_within_3.6_Å_of_the_guest_xyz": "O 0.13 -0.41 -1.76; O 1.72 -0.30 0.54; O -1.57 0.14 1.13; O -0.46 -2.12 0.20; O 0.60 1.64 1.93; Al 0.20 -2.20 -1.52; Al -1.84 -1.60 1.12; Al 1.36 -2.18 1.01; Al -1.21 1.70 1.87; Al 2.69 0.81 -0.38; Al 1.74 0.30 2.26; O 0.90 -1.28 2.55; Al -3.01 0.56 -0.05; O 2.11 1.10 -1.96; O -0.73 1.98 -2.25; Al -1.13 0.27 -2.90; O 1.80 -2.53 -0.78; Al 1.58 -0.39 -2.96; O -2.86 0.36 -1.85; O -3.17 -1.31 -0.03; O -2.59 2.25 0.69"}, "highest_top": {"distance_from_the_lowest_site_Å": 2.1, "film's_bonds_changed_since_then": {"broken": {"Al–O": 1}, "made": {"Al–O": 1}}, "neighbours_Å": "O 1.74, O 1.76, O 2.24, O 2.41", "guest's_Bader_charge_e": 0.89, "cell's_moment_μB": 0, "film's_strain_energy_eV": 1.03, "atoms_within_3.6_Å_of_the_guest_xyz": "O 1.44 -0.75 0.64; O -1.42 0.62 -0.83; O 0.89 2.06 -0.01; Al -1.86 -1.12 -1.02; O -1.42 -1.86 0.57; Al 2.24 0.89 0.33; Al -0.90 2.28 -0.25; O 2.14 0.21 -1.37; Al 1.97 -1.58 -0.94; Al 1.37 -0.54 2.38; O -0.65 -1.84 -2.06; O -0.24 -0.89 2.94; O 2.03 1.12 2.17; O -1.57 2.42 1.41; Al -1.78 -1.52 2.31; O 1.13 -3.24 -0.28; Al -0.55 -3.46 0.21"}, "hops": [{"top_eV": 1.96, "neighbours_at_the_top_Å": "O 1.74, O 1.76, O 2.24, O 2.41", "next_site_eV": 1.51, "neighbours_there_Å": "O 1.93, O 1.94, O 2.13, O 2.20, Al 2.53", "guest_moves_Å": 3.1, "film's_largest_move_Å": 0.6, "lesser_sites_passed": 1}, {"top_eV": 1.92, "neighbours_at_the_top_Å": "O 1.81, O 1.90, O 1.98, Al 2.28, O 2.33, O 2.40", "next_site_eV": 0.82, "neighbours_there_Å": "O 1.88, O 1.94, O 2.02, O 2.09", "guest_moves_Å": 3.6, "film's_largest_move_Å": 0.6, "lesser_sites_passed": 2}, {"top_eV": 1.26, "neighbours_at_the_top_Å": "O 2.12, O 2.17, O 2.28, O 2.31, Al 2.48, O 2.50, O 2.50", "next_site_eV": 0.11, "neighbours_there_Å": "O 1.85, O 1.91, O 1.94, O 2.51", "guest_moves_Å": 4.2, "film's_largest_move_Å": 0.3, "lesser_sites_passed": 1}, {"top_eV": 0.71, "neighbours_at_the_top_Å": "O 1.88, O 2.06, O 2.21, O 2.33, Al 2.38, O 2.46", "next_site_eV": 0.17, "neighbours_there_Å": "O 2.00, O 2.04, O 2.06, O 2.23, O 2.30", "guest_moves_Å": 4.5, "film's_largest_move_Å": 0.6, "lesser_sites_passed": 1}], "film's_bonds_changed_at_the_end": {"broken": {"Al–O": 1}}, "lasting_change_in_the_film_eV": 0.0}}, "cell 3": {"search": "241 pulls and 39 bands met 67 sites and 24 converged saddles, in 8,199 force calls, of which the last 3,906 gained little or nothing.", "barrier_eV": {"r²SCAN": 1.98, "r²SCAN+rVV10": 2.01, "PBEsol": 1.97, "HSE06": 1.91, "DD-PBE0": 1.86}, "r²SCAN": {"lowest_site": {"film's_bonds_changed": "none", "neighbours_Å": "O 2.00, O 2.07, O 2.27, O 2.30, O 2.35, O 2.42", "guest's_Bader_charge_e": 0.91, "cell's_moment_μB": 0, "highest_filled_level": {"over_the_film's_valence_edge_eV": -0.71, "share_on_the_guest": 0.01}, "film's_strain_energy_eV": 0.76, "atoms_within_3.6_Å_of_the_guest_xyz": "O -0.02 -1.79 0.90; O -0.17 2.03 0.39; O 0.73 -1.44 -1.59; O -2.08 -0.16 0.97; O 2.12 0.80 -0.64; O -1.80 -0.35 -1.59; O 1.29 0.01 2.27; Al -1.82 1.67 0.92; Al 2.56 0.36 1.08; Al 2.19 -0.50 -1.86; Al 0.24 -2.92 -0.49; Al -0.77 -1.43 -2.55; Al -1.70 -1.94 1.65; Al 0.66 -1.63 2.66; Al -3.05 -0.94 -0.40; O -2.50 2.14 -0.74; Al -2.30 1.21 -2.18; Al 0.85 3.05 1.31; O 3.13 -1.24 0.66; O 0.76 2.31 -2.47; O -1.35 1.78 2.70; Al 0.18 1.05 3.41; Al 2.16 2.56 -1.31"}, "highest_top": {"distance_from_the_lowest_site_Å": 3.9, "film's_bonds_changed_since_then": {"broken": {"Al–O": 2}, "made": {"Al–O": 1}}, "neighbours_Å": "O 1.76, O 1.80, O 2.08, O 2.47", "guest's_Bader_charge_e": 0.89, "cell's_moment_μB": 0, "highest_filled_level": {"over_the_film's_valence_edge_eV": -0.23, "share_on_the_guest": 0.0}, "film's_strain_energy_eV": 1.36, "atoms_within_3.6_Å_of_the_guest_xyz": "O 1.39 0.74 0.80; O -1.22 -1.14 -0.68; O 1.26 -1.65 -0.17; Al 0.28 -1.53 -1.84; Al 0.36 0.93 2.25; O -0.29 1.09 -2.20; Al -2.52 0.10 -0.71; Al 2.55 -0.44 -0.65; O -0.76 -0.35 2.61; O -2.34 1.57 0.29; O 1.85 -0.73 -2.31; O 0.62 2.96 -0.51; O -0.56 2.47 1.83; Al -1.01 2.97 0.12; Al 2.16 2.28 0.24; Al -2.34 -2.42 -0.11; Al 1.44 -2.97 0.96; O 3.18 1.20 -0.91"}, "hops": [{"top_eV": 1.29, "top_is": "the highest point of a pull or a band, as no saddle converged", "neighbours_at_the_top_Å": "O 1.80, O 1.93, O 1.95, O 2.21, O 2.22, Al 2.27, Al 2.42, O 2.47", "next_site_eV": 0.09, "neighbours_there_Å": "O 1.96, O 2.01, O 2.14, O 2.36, O 2.51", "guest_moves_Å": 0.3, "film's_largest_move_Å": 0.7}, {"top_eV": 1.98, "neighbours_at_the_top_Å": "O 1.76, O 1.80, O 2.08, O 2.47", "next_site_eV": 1.1, "neighbours_there_Å": "O 1.77, O 1.89, O 1.92, O 1.98, Al 2.33, O 2.53", "guest_moves_Å": 4.6, "film's_largest_move_Å": 0.9, "lesser_sites_passed": 1}, {"top_eV": 1.38, "neighbours_at_the_top_Å": "O 1.77, O 1.95, O 1.96, O 2.00, Al 2.25", "next_site_eV": 0.48, "neighbours_there_Å": "O 1.80, O 1.84, O 1.94", "guest_moves_Å": 3.1, "film's_largest_move_Å": 1.1}, {"top_eV": 0.91, "neighbours_at_the_top_Å": "O 1.87, O 2.17, O 2.21, O 2.38", "next_site_eV": 0.76, "neighbours_there_Å": "O 1.96, O 2.00, O 2.10", "guest_moves_Å": 2.1, "film's_largest_move_Å": 1.5, "lesser_sites_passed": 3}, {"top_eV": 1.54, "neighbours_at_the_top_Å": "O 1.79, O 2.07, O 2.15, O 2.37, Al 2.38, O 2.49", "next_site_eV": 1.32, "neighbours_there_Å": "O 1.90, O 2.00, O 2.03, O 2.09, O 2.27, Al 2.35", "guest_moves_Å": 3.5, "film's_largest_move_Å": 0.6}], "film's_bonds_changed_at_the_end": {"made": {"Al–O": 1}}, "lasting_change_in_the_film_eV": 0.0}}, "cell 4": {"search": "421 pulls and 18 bands met 65 sites and 26 converged saddles, in 8,817 force calls, of which the last 3,715 gained little or nothing.", "barrier_eV": {"r²SCAN": 1.95, "r²SCAN+rVV10": 1.96, "PBEsol": 1.87, "HSE06": 1.87, "DD-PBE0": 1.85}, "r²SCAN": {"lowest_site": {"film's_bonds_changed": "none", "neighbours_Å": "O 1.80, O 1.98, O 2.04, O 2.12, O 2.24", "guest's_Bader_charge_e": 0.89, "cell's_moment_μB": 0, "film's_strain_energy_eV": 0.77, "atoms_within_3.6_Å_of_the_guest_xyz": "O 0.77 0.98 1.30; O -0.05 -1.97 -0.17; O -1.39 0.89 -1.19; O 1.15 0.05 -1.78; O -1.62 -0.07 1.55; Al 0.96 -1.74 -1.69; Al -2.61 0.26 -0.04; Al -0.16 0.53 2.73; Al -0.45 0.44 -2.82; O -0.71 -1.34 -2.52; Al 1.09 2.64 0.92; Al 2.60 0.84 -1.28; Al 0.59 -2.69 1.41; Al -1.58 -2.33 -1.35; O -2.79 -1.58 -0.18; Al -1.25 2.65 -1.41; O 2.13 -1.78 1.81; O 2.27 2.36 -0.54; O -0.32 3.38 -0.08; O 2.45 -2.45 -0.88"}, "highest_top": {"distance_from_the_lowest_site_Å": 7.7, "film's_bonds_changed_since_then": {"broken": {"Al–O": 1}, "made": {"Al–O": 1}}, "neighbours_Å": "O 1.77, O 1.86, O 1.94, O 1.97, Al 2.35", "guest's_Bader_charge_e": 0.88, "cell's_moment_μB": 0, "film's_strain_energy_eV": 1.57, "atoms_within_3.6_Å_of_the_guest_xyz": "O -0.98 0.82 1.23; O 0.91 0.17 -1.61; O -1.51 -0.96 -0.76; O 1.58 -0.35 1.12; Al -0.57 -0.69 -2.18; Al 0.27 -0.08 2.37; Al 2.34 -0.29 -0.56; Al -2.42 0.25 0.28; O -0.89 -1.47 2.36; O -2.42 1.47 -1.05; O 0.55 -3.17 0.40; O 2.49 -1.98 -1.09; Al -0.72 -3.03 1.53; Al -1.23 2.20 2.39; O 0.31 1.52 3.15; O -1.03 0.53 -3.32; O 0.23 2.88 -2.08; O -0.12 -2.31 -2.74; Al 0.68 1.40 -3.24"}, "hops": [{"top_eV": 1.75, "neighbours_at_the_top_Å": "O 1.81, O 1.85, O 1.90, O 2.40, O 2.48, Al 2.72", "next_site_eV": 0.93, "neighbours_there_Å": "O 1.92, O 1.92, O 2.00, O 2.02", "guest_moves_Å": 4.0, "film's_largest_move_Å": 0.4}, {"top_eV": 1.49, "neighbours_at_the_top_Å": "O 1.92, O 1.99, O 2.05, O 2.19", "next_site_eV": 0.85, "neighbours_there_Å": "O 1.92, O 1.94, O 1.95, O 2.03", "guest_moves_Å": 2.1, "film's_largest_move_Å": 1.2, "lesser_sites_passed": 1}, {"top_eV": 1.76, "neighbours_at_the_top_Å": "O 1.75, O 1.77, O 2.51, O 2.54", "next_site_eV": 1.53, "neighbours_there_Å": "O 1.84, O 1.88, O 2.12, O 2.19, Al 2.50", "guest_moves_Å": 2.1, "film's_largest_move_Å": 0.2}, {"top_eV": 1.95, "neighbours_at_the_top_Å": "O 1.77, O 1.86, O 1.94, O 1.97, Al 2.35", "next_site_eV": 1.3, "neighbours_there_Å": "O 1.93, O 2.03, O 2.10, O 2.39", "guest_moves_Å": 4.6, "film's_largest_move_Å": 0.3, "lesser_sites_passed": 1}], "film's_bonds_changed_at_the_end": {"broken": {"Al–O": 1}, "made": {"Al–O": 2}}, "lasting_change_in_the_film_eV": 0.32}}}, "run_times": ["further relaxations at one charge, in r²SCAN at the searches' cutoff, in our DFT code, 4 runs (111 atoms): 523 to 880 s each on 8 vCPUs (AMD EPYC).", "a stretch of the search for hops, in r²SCAN at the searches' cutoff, in our DFT code, 9 runs (111 atoms): 3,625 to 7,388 s each on 8 vCPUs (AMD EPYC, Intel Xeon).", "single points in r²SCAN, with the search for lower states, in our DFT code, 16 runs (110 to 111 atoms): 37 to 220 s each on 8 vCPUs (AMD EPYC, Intel Xeon).", "single points in r²SCAN, then r²SCAN+rVV10, then PBEsol, with the search for lower states, in our DFT code, 10 runs (111 atoms): 41 to 118 s each on 8 vCPUs (AMD EPYC, Intel Xeon).", "single points in HSE06, then DD-PBE0, with the search for lower states, in our DFT code, 10 runs (111 atoms): 12 to 23 s each on one H200.", "relaxations of the film with the guest taken out, in r²SCAN at the searches' cutoff, in our DFT code, 4 runs (110 atoms): 101 to 189 s each on 4 vCPUs (AMD EPYC, Intel Xeon).", "single point with r²SCAN, then the RPA, in our DFT code, 2 runs (111 atoms): 26 to 28 s each on one H200.", "bands that could complete a lower chain, in r²SCAN at the searches' cutoff, in our DFT code, 3 runs (111 atoms): 23 to 52 s each on one H100."]}